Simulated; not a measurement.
{"step": "Ir(CH3NC(CH3)NCH2)* → Ir* + CH3NC(CH3)NCH2*", "face": "Ir(111)", "about": "Part of a network of reactions for the thermal atomic layer deposition of Ir on itself. The slab was cut from the crystal at rev-vdW-DF2's lattice (a = 3.859 Å), and is 11.1 Å thick, with its lowest 67% of atoms held. In rev-vdW-DF2's tests of this slab with Cl, CO and an adatom, a finer k-mesh than the energies' moved an energy of adsorption by up to 0.02 eV (1.0%), a wider cell (where the site was the same) by 0.05 eV (2.3%), and more held layers by 0.06 eV (2.9%), where the percentages are of those energies' mean size.", "method": "Plane-wave PAW DFT in our DFT code. rev-vdW-DF2 made the structures and vibrations, from starts that learned potentials proposed, and r²SCAN+rVV10, optB88-vdW and RPBE are single points on those structures. optB88-vdW is close kin to rev-vdW-DF2, so their agreement shows little, and RPBE has no dispersion, so it binds large fragments too weakly. A star marks what is adsorbed. Each fragment is alone in its cell on a clean face, where a film that grows is crowded and rough. Energies are electronic, with no zero-point energy unless they say so. The slab is Ir96, with its lowest 64 atoms held, in a cell of 1.03 nm² by 30 Å, with a dipole correction. Its k-mesh is 2×2 shifted for structures and 3×3 shifted for energies, which are extrapolated from a Gaussian smearing of 0.2 eV. Each energy had a search for lower electronic states. rev-vdW-DF2's also tested for a magnet, and the other methods have spin only where it found one. Wavenumbers are with the slab held still, so by the reduced mass the stretch of a bond to one of its atoms is too low, by up to about half where that atom is much the lighter. Reactants and products are each at their lowest found, and apart, from runs that aren't among those timed here. Atoms count as bonded within 1.22 times the sum of their covalent radii plus 0.1 Å, and hollows of different stacking aren't told apart.", "search": "The learned potential PET-MAD began 32 scans, and refined the lowest, which it also tried at 24 other places. Another learned potential climbed from 32 copies of the lowest tops. DFT tried 3 of the lowest paths, and a lower one may exist. Moves between sites and conformers are taken to be faster than the step. One calculator jumped between all these structures, which is the likely cause of any warning on its trajectory's energy.", "known_errors": ["Against 15 barriers of small molecules on Ru, Rh, Ir and NiAl, derived from measurements (three are those of functionals that match molecular beams, one of them RPBE), the mean absolute error was 0.41 eV (46% of the mean size) in rev-vdW-DF2, 0.50 (55%) in r²SCAN+rVV10, 0.35 (39%) in optB88-vdW and 0.16 (18%) in RPBE. On average rev-vdW-DF2 put the 7 from the gas 0.56 eV (77%) too low, the 5 splittings on the surface 0.29 eV (31%) too low and the 3 recombinations 0.28 eV (22%) too high. In rev-vdW-DF2, 29 differences between them of over 0.2 eV (0.87 on average) were 58% off, and 86% had the right sign. So rev-vdW-DF2 missed our pass mark (0.2 eV and 25%, with differences under 50% off and 85% right in sign). RPBE met it. Trends between faces are barely tested. No measured case had a halogen, a precursor or a large ligand, or was on Mo or a silicide.", "In all 26 whole reactions that were checked against tabulated enthalpies (of metal halides, carbonyls and RuO₄), all four methods put the way from the gaseous precursor to the film too far uphill, by a mean 1.6 to 1.9 eV a molecule (47% to 57% of the mean size). Their spread doesn't show this error, and how it's shared among the steps is unknown.", "A random 162 steps were searched again on PET-MAD alone, about three times as hard and from another seed. In rev-vdW-DF2 its top was over 0.1 eV lower (about 14% of a typical barrier) in 24, and that much higher in 11. Only 10 of the lower ones were converged saddles that lead to the products, and those were at most 0.5 eV lower.", "As a test of the program alone, VASP made r²SCAN+rVV10 single points on the same structures for 1099 steps of smaller fragments without spin. Its barriers differed from our DFT code's by a mean 0.004 eV (0.6% of their mean size), and by at most 0.03."], "outcome": "The top is a saddle that was converged on DFT's forces, with a negative curvature along its mode. DFT relaxations from its two sides gave the structures before and after it. Those could stop at 0.05 eV/Å, so either may be a shelf and no true minimum.", "top_above_the_reactants_eV": {"rev-vdW-DF2": 0.87, "r²SCAN+rVV10": 0.9, "optB88-vdW": 0.85, "RPBE": 1.23, "range": "0.38 eV, 39% of their mean size (0.05 eV without RPBE)"}, "reaction_energy_eV": {"rev-vdW-DF2": 0.13, "r²SCAN+rVV10": 0.13, "optB88-vdW": 0.15, "RPBE": 0.44, "range": "0.31 eV, 146% of their mean size (0.02 eV without RPBE)", "signs": "agree"}, "rates": {"about": "By transition-state theory, at kT/h over the highest in free energy of the top and the two sides, with no tunnelling, diffusion or count of equivalent paths. Where two fragments meet, a constant is per site, and is to be multiplied by both coverages. The adsorbate's atoms vibrate harmonically on a rigid slab, with imaginary modes and those under 50 cm⁻¹ raised to that, which understates the entropy of what is loosely bound.", "°C": [200, 300, 400], "forward": {"rev-vdW-DF2_zero_point_change_to_the_top_eV": -0.01, "rev-vdW-DF2_prefactor_over_the_top_at_300_°C_per_s": "5.8e+11", "log10_rate_constant_per_s": {"rev-vdW-DF2": [2.7, 4.2, 5.4], "r²SCAN+rVV10": [2.3, 4.0, 5.1], "optB88-vdW": [2.9, 4.4, 5.5], "RPBE": [-1.2, 1.0, 2.6], "range": [4.1, 3.4, 2.9], "range_without_RPBE": [0.6, 0.4, 0.4]}}, "backward": {"rev-vdW-DF2_zero_point_change_to_the_top_eV": -0.02, "rev-vdW-DF2_prefactor_over_the_top_at_300_°C_per_s": "5.1e+11", "log10_rate_constant_per_s": {"rev-vdW-DF2": [4.0, 5.3, 6.3], "r²SCAN+rVV10": [3.7, 5.1, 6.1], "optB88-vdW": [4.5, 5.7, 6.6], "RPBE": [3.5, 4.9, 5.9], "range": [1.0, 0.8, 0.7], "range_without_RPBE": [0.8, 0.6, 0.5]}}}, "in_rev-vdW-DF2": {"apart": {"Ir(CH3NC(CH3)NCH2)*": "Ir to 3 Ir; C to 1 Ir; N to 1 Ir", "Ir*": "Ir to 3 Ir", "CH3NC(CH3)NCH2*": "C to 1 Ir; N to 2 Ir; N to 1 Ir"}, "along_the_path": {"before": {"eV_against_the_top_on_the_structures_mesh": -0.74, "parting_Ir1–N11_Å": 1.97, "bonded": "Ir to 3 Ir; C to 1 Ir; N to 1 Ir"}, "top": {"eV_against_the_top_on_the_structures_mesh": 0.0, "parting_Ir1–N11_Å": 2.3, "bonded": "Ir to 3 Ir; C to 1 Ir; N to 1 Ir (×2)"}, "after": {"eV_against_the_top_on_the_structures_mesh": -0.38, "parting_Ir1–N11_Å": 3.41, "bonded": "Ir to 3 Ir; C to 1 Ir; N to 1 Ir (×2)"}}, "at_the_top": {"bonds_to_the_slab_Å": {"Ir1–Ir(s)": [2.38, 2.46, 2.83], "C2–Ir(s)": [2.16], "N5–Ir(s)": [2.02], "N11–Ir(s)": [2.21]}, "own_bonds_Å": {"C2–N5": 1.47, "N5–C6": 1.32, "C6–C7": 1.5, "Ir1–N11": 2.3, "C6–N11": 1.41, "N11–C12": 1.49}, "bader_charge_e": -0.31, "bader_charges_e": {"Ir1": 0.05, "C2": 0.18, "N5": -1.08, "C6": 0.94, "C7": 0.03, "N11": -0.95, "C12": 0.29}, "work_function_eV": {"clean": 5.75, "with_it": 4.08}, "d_band_centre_of_the_bonded_atoms_when_clean_eV": -2.13, "largest_move_of_a_slab_atom_Å": 0.17, "wavenumbers_cm-1": "45i 74 97 133 138 162 176 182 236 248 286 317 335 402 505 519 551 621 696 810 906 989 999 1048 1079 1103 1108 1131 1222 1351 1388 1390 1404 1418 1430 1446 1478 2910 2939 2947 2975 3007 3010 3012 3058", "structure_Å": "Ir1 0.00 0.00 1.91; C2 -3.45 -4.13 2.14; H3 -3.08 -4.98 2.74; H4 -4.35 -3.68 2.58; N5 -2.41 -3.10 1.94; C6 -1.37 -2.90 2.73; C7 -1.41 -3.43 4.14; H8 -2.44 -3.67 4.43; H9 -0.80 -4.34 4.24; H10 -1.02 -2.68 4.84; N11 -0.21 -2.26 2.26; C12 0.99 -2.57 3.08; H13 0.89 -2.19 4.11; H14 1.86 -2.09 2.61; H15 1.18 -3.65 3.11; Ir(s) -1.39 -0.14 -0.02; Ir(s) 1.60 -0.18 0.05; Ir(s) 0.12 2.21 0.14; Ir(s) -3.95 -4.84 0.17; Ir(s) -2.60 -2.52 0.02; Ir(s) 0.13 -2.53 0.09"}}, "run_times": ["a search for a fragment's poses with the learned potential PET-MAD (111 atoms): 1,023 s on 16 vCPUs (AMD EPYC).", "a search for a step's saddles with the learned potential PET-MAD (111 atoms): 1,696 s on 16 vCPUs (AMD EPYC).", "rev-vdW-DF2 search for a saddle and its ends in our DFT code, with the learned potential PET-MAD choosing the steps, 2 runs (111 atoms): 1,832 to 4,357 s each on 16 vCPUs (Intel Xeon).", "rev-vdW-DF2 relaxation of a slab in our DFT code (96 atoms): 58 s on 16 vCPUs (AMD EPYC).", "rev-vdW-DF2 single point on a slab in our DFT code, with a search for lower electronic states, 3 runs (96 to 111 atoms): 37 to 542 s each on 16 vCPUs (AMD EPYC).", "r²SCAN+rVV10 single point on a slab in our DFT code, with a search for lower electronic states, 2 runs (96 to 111 atoms): 276 to 346 s each on 16 vCPUs (AMD EPYC).", "optB88-vdW single point on a slab in our DFT code, with a search for lower electronic states, 2 runs (96 to 111 atoms): 70 to 94 s each on 16 vCPUs (AMD EPYC).", "RPBE single point on a slab in our DFT code, with a search for lower electronic states, 2 runs (96 to 111 atoms): 52 to 112 s each on 16 vCPUs (AMD EPYC).", "searches for saddles and their ends with a learned potential, and not DFT (111 atoms): 20 s on one shared H100.", "rev-vdW-DF2 force constants of an adsorbate by finite differences in our DFT code, 3 runs (111 atoms): 854 to 2,535 s each on 16 vCPUs (AMD EPYC, Intel Xeon)."]}